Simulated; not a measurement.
{"formula": "LaCo2Ga", "space_group": "R-3m", "property": "orbital make-up of the electronic states", "method": {"name": "r²SCAN, with Löwdin's projections of the states", "program": "our DFT code", "known_error": "In our tests on 61 crystals, our DFT code and VASP agreed within 0.05 eV on a centre and 1 point on a share nine times in ten, but another choice of orbitals often changes a share by 10 to 60% of itself, and typically moves a centre by 0.1 eV, or by 0.3 for an early metal's d and 0.7 for a metal's p."}, "notes": ["Our DFT code projects the states on free atoms' orbitals, made orthogonal by Löwdin's method, and our own script averages over energy, so counts and shares are approximate.", "A shell's centre is the mean energy of the middle 80% of its filled states, over all its element's atoms, and its marks are the means around their 10% and 90% points. Its count includes its share of the bonds, so a formally empty shell has one too.", "Energies are from the Fermi level, and states are counted down to −12 eV, or −17 for La 5d, Ga 4s and Ga 4p. A shell may have gaps between its marks, so its centre is a mean and needn't be a level. Weight in a distant band can pull a mark far out, and the centre too.", "Densities of states are of both spins, and are converged to about 5%, except beside narrow peaks and in dips. Those at the Fermi level are averaged over about 0.1 eV, so beside a steep edge they take in its tail.", "The rest of the states lies in shells that aren't named, such as most elements' outer s, or in no orbital, as between the atoms. Most metals' empty p shells aren't projected on, so their neighbours' counts and shares take in part of that weight.", "The d shell of La is wide enough to take in part of the neighbours' states, so its weight in the filled states and at the Fermi level can be too high.", "The f shell of La is empty in the free atom, so its count is mixed in from other states, and its weight in the filled states and at the Fermi level depends much on the projection.", "The remaining notes are on the crystal's structure and ground state.", "r²SCAN puts the magnetic metals Cr, Fe and Co too low in energy beside many of their compounds, so one that has been made can seem unstable, most of all where that element is among its competing phases.", "r²SCAN can give a metal moments that are too large, or that the real one lacks, and can choose the wrong order."], "structure": {"cell": {"a": 4.194, "c": 15.423}, "sites": [["La", "3a", 0, 0, 0], ["Co", "6c", 0, 0, 0.178], ["Ga", "3b", 0, 0, 0.5]], "relaxed_in": "r²SCAN", "starting_structure": "a calculated one from the Alexandria database"}, "values": {"filled_shells": {"La 5d": {"electrons_per_atom": 2.1, "centre_eV": -2.12, "lower_mark_eV": -5.6, "upper_mark_eV": -0.3}, "La 4f": {"electrons_per_atom": 0.2, "centre_eV": -1.74, "lower_mark_eV": -3.8, "upper_mark_eV": -0.3}, "Co 3d": {"electrons_per_atom": 7.8, "centre_eV": -2.58, "lower_mark_eV": -4.1, "upper_mark_eV": -1.2}, "Ga 4s": {"electrons_per_atom": 1.2, "centre_eV": -7.22, "lower_mark_eV": -8.4, "upper_mark_eV": -3.6}, "Ga 4p": {"electrons_per_atom": 2.7, "centre_eV": -2.75, "lower_mark_eV": -5.0, "upper_mark_eV": -0.5}}, "states_at_the_fermi_level_per_eV_per_atom": 0.46, "mean_states_per_eV_per_atom_in_ranges_from_the_fermi_level": {"−1.5 to 0 eV": 0.75, "−0.3 to 0 eV": 0.61, "0 to 0.3 eV": 0.7, "0 to 1.5 eV": 1.01}, "shares_at_the_fermi_level_percent": {"Co 3d": 52, "La 5d": 25, "Ga 4p": 12, "La 4f": 3, "Ga 4s": 1, "the rest": 7}, "states_at_the_fermi_level_per_eV_per_atom_of_its_element": {"La 5d": 0.47, "La 4f": 0.048, "Co 3d": 0.48, "Ga 4s": 0.013, "Ga 4p": 0.23}}, "ground_state": {"method": "r²SCAN", "program": "our DFT code", "energy_above_hull_meV_per_atom": 99, "magnetic_order": "antiferromagnetic"}, "notes_on_the_results": {"notes": ["Within 1.5 eV of the Fermi level the density of states, per eV and atom and averaged over about 0.1 eV, is highest (1.92) at the lower end of that range. Within 1.5 eV of the Fermi level it is lowest (0.43) at −0.55 eV.", "The remaining notes are on the crystal's structure and ground state.", "Another structure of this formula, one from Alexandria in space group Pmma, lies 46 meV per atom below the crystal."]}, "run_times": {"this_property": ["Our DFT code, r²SCAN single point with density of states (8 atoms, 10×10×10 k-mesh, 18×18×18 k-mesh for the density of states, spin-polarised): 39 s on 16 vCPUs (AMD EPYC)."]}}